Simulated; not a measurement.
{"series": "Ions by the loss of OMe from Ge(OMe)2X, in the gas", "what_changes": "the ligand X", "about": "These values are gathered from the members' own records, and the series may have further members that aren't given here. A pair of members is compared in the methods that have both. The methods disagree on it if two put it in opposite orders, each by more than any stated margin, and it's otherwise too close to tell if one is within that margin. Signs are counted likewise. A percentage is null where the mean size is within the margin. Agreement between methods doesn't show that they're right.", "quantities": [{"quantity": "the threshold at 0 K of dissociative attachment, with the electron on what is lost, in eV", "methods_and_checks": ["A threshold is the least energy that an electron has to bring for the parts at rest, with no barrier or resonance calculated, and a negative one means that the step gives out energy. Single points in PySCF, in a triple-zeta basis with diffuse functions (quadruple zeta for CCSD(T)), on ωB97X-D3(BJ) structures, with a shared spin–orbit shift and, unless the value is vertical, zero-point energy. A member may never have been made. Each ion has the lowest form that any start reached. Other isomers weren't searched for, and may lie lower. Thresholds of attachment aren't checked against measurements."], "members": [{"member": "e⁻ + GeH(OMe)2 → GeH(OMe) + OCH3⁻ (X = H)", "ωB97M-V": 0.57, "PBE0-D3(BJ)": 0.7, "r²SCAN-D4": 0.77, "B2GP-PLYP-D3(BJ)": 0.7, "CCSD(T)": 0.64}, {"member": "e⁻ + GeMe(OMe)2 → GeMe(OMe) + OCH3⁻ (X = Me)", "ωB97M-V": 0.57, "PBE0-D3(BJ)": 0.7, "r²SCAN-D4": 0.75, "B2GP-PLYP-D3(BJ)": 0.68, "CCSD(T)": 0.65}, {"member": "e⁻ + Ge(OMe)3 → Ge(OMe)2 + OCH3⁻ (X = OMe, methoxo)", "ωB97M-V": -0.08, "PBE0-D3(BJ)": 0.06, "r²SCAN-D4": 0.12, "B2GP-PLYP-D3(BJ)": 0.02, "CCSD(T)": 0.01}], "agreement": {"margin": 0.05, "all methods": {"on_each_member's_sign": {"agree": 2, "disagree": 1}, "on_each_pair's_order": {"agree": 2, "disagree": 0, "too_close_to_tell": 1}}, "PBE0-D3(BJ) against ωB97M-V": {"on_each_member's_sign": {"agree": 2, "disagree": 1}, "on_each_pair's_order": {"agree": 2, "disagree": 0, "too_close_to_tell": 1}, "mean_difference": 0.133, "mean_absolute_difference_as_percent_of_the_mean_size": 32.8, "mean_absolute_difference_in_changes_between_members_as_percent_of_their_mean_size": 1.5}, "r²SCAN-D4 against ωB97M-V": {"on_each_member's_sign": {"agree": 2, "disagree": 1}, "on_each_pair's_order": {"agree": 2, "disagree": 0, "too_close_to_tell": 1}, "mean_difference": 0.193, "mean_absolute_difference_as_percent_of_the_mean_size": 47.5, "mean_absolute_difference_in_changes_between_members_as_percent_of_their_mean_size": 3.1}, "B2GP-PLYP-D3(BJ) against ωB97M-V": {"on_each_member's_sign": {"agree": 2, "disagree": 0, "too_close_to_tell": 1}, "on_each_pair's_order": {"agree": 2, "disagree": 0, "too_close_to_tell": 1}, "mean_difference": 0.113, "mean_absolute_difference_as_percent_of_the_mean_size": 27.9, "mean_absolute_difference_in_changes_between_members_as_percent_of_their_mean_size": 4.6}, "CCSD(T) against ωB97M-V": {"on_each_member's_sign": {"agree": 2, "disagree": 0, "too_close_to_tell": 1}, "on_each_pair's_order": {"agree": 2, "disagree": 0, "too_close_to_tell": 1}, "mean_difference": 0.08, "mean_absolute_difference_as_percent_of_the_mean_size": 19.7, "mean_absolute_difference_in_changes_between_members_as_percent_of_their_mean_size": 3.1}}}, {"quantity": "the threshold at 0 K of dissociative ionisation, in eV", "methods_and_checks": ["A threshold is the least energy that an electron has to bring for the parts at rest, with no barrier or resonance calculated, and a negative one means that the step gives out energy. Single points in PySCF, in a triple-zeta basis with diffuse functions (quadruple zeta for CCSD(T)), on ωB97X-D3(BJ) structures, with a shared spin–orbit shift and, unless the value is vertical, zero-point energy. A member may never have been made. Each ion has the lowest form that any start reached. Other isomers weren't searched for, and may lie lower. The check that follows covers only the members that are marked as within it. On 16 measured thresholds of dissociative ionisation (of halomethanes, three hydrides and three carbonyls), ωB97M-V is off by a mean of 0.25 eV (2.1%), which passes the limit of 3% that was set beforehand, as do its trends."], "members": [{"member": "e⁻ + GeH(OMe)2 → GeH(OMe)⁺ + OCH3 + 2 e⁻ (X = H)", "ωB97M-V": 10.8, "PBE0-D3(BJ)": 10.74, "r²SCAN-D4": 10.76, "B2GP-PLYP-D3(BJ)": 10.88, "CCSD(T)": 11.0}, {"member": "e⁻ + GeMe(OMe)2 → GeMe(OMe)⁺ + OCH3 + 2 e⁻ (X = Me)", "ωB97M-V": 10.28, "PBE0-D3(BJ)": 10.2, "r²SCAN-D4": 10.21, "B2GP-PLYP-D3(BJ)": 10.35, "CCSD(T)": 10.51}, {"member": "e⁻ + Ge(OMe)3 → Ge(OMe)2⁺ (rearranged) + OCH3 + 2 e⁻ (X = OMe, methoxo)", "note": "Ge(OMe)2⁺ has 1 stretched or broken C–H bond (2.29 Å) and 1 new O–H contact at a bonding distance (0.98 Å). So this value isn't comparable with an intact ion's.", "ωB97M-V": 10.26, "PBE0-D3(BJ)": 10.23, "r²SCAN-D4": 10.33, "B2GP-PLYP-D3(BJ)": 10.43, "CCSD(T)": 10.56}], "agreement": {"margin": 0.05, "all methods": {"on_each_member's_sign": {"agree": 3, "disagree": 0}, "on_each_pair's_order": {"agree": 2, "disagree": 0, "too_close_to_tell": 1}}, "PBE0-D3(BJ) against ωB97M-V": {"on_each_member's_sign": {"agree": 3, "disagree": 0}, "on_each_pair's_order": {"agree": 2, "disagree": 0, "too_close_to_tell": 1}, "mean_difference": -0.0567, "mean_absolute_difference_as_percent_of_the_mean_size": 0.5, "mean_absolute_difference_in_changes_between_members_as_percent_of_their_mean_size": 9.3}, "r²SCAN-D4 against ωB97M-V": {"on_each_member's_sign": {"agree": 3, "disagree": 0}, "on_each_pair's_order": {"agree": 2, "disagree": 0, "too_close_to_tell": 1}, "mean_difference": -0.0133, "mean_absolute_difference_as_percent_of_the_mean_size": 0.6, "mean_absolute_difference_in_changes_between_members_as_percent_of_their_mean_size": 25.9}, "B2GP-PLYP-D3(BJ) against ωB97M-V": {"on_each_member's_sign": {"agree": 3, "disagree": 0}, "on_each_pair's_order": {"agree": 2, "disagree": 0, "too_close_to_tell": 1}, "mean_difference": 0.107, "mean_absolute_difference_as_percent_of_the_mean_size": 1.0, "mean_absolute_difference_in_changes_between_members_as_percent_of_their_mean_size": 18.5}, "CCSD(T) against ωB97M-V": {"on_each_member's_sign": {"agree": 3, "disagree": 0}, "on_each_pair's_order": {"agree": 2, "disagree": 0, "too_close_to_tell": 1}, "mean_difference": 0.243, "mean_absolute_difference_as_percent_of_the_mean_size": 2.3, "mean_absolute_difference_in_changes_between_members_as_percent_of_their_mean_size": 18.5}}}, {"quantity": "the threshold at 0 K of dissociative attachment, with the electron on what remains, in eV", "methods_and_checks": ["A threshold is the least energy that an electron has to bring for the parts at rest, with no barrier or resonance calculated, and a negative one means that the step gives out energy. Single points in PySCF, in a triple-zeta basis with diffuse functions (quadruple zeta for CCSD(T)), on ωB97X-D3(BJ) structures, with a shared spin–orbit shift and, unless the value is vertical, zero-point energy. A member may never have been made. Each ion has the lowest form that any start reached. Other isomers weren't searched for, and may lie lower. Thresholds of attachment aren't checked against measurements."], "members": [{"member": "e⁻ + GeH(OMe)2 → GeH(OMe)⁻ + OCH3 (X = H)", "ωB97M-V": 1.46, "PBE0-D3(BJ)": 1.38, "r²SCAN-D4": 1.38, "B2GP-PLYP-D3(BJ)": 1.63, "CCSD(T)": 1.58}, {"member": "e⁻ + GeMe(OMe)2 → GeMe(OMe)⁻ + OCH3 (X = Me)", "ωB97M-V": 1.71, "PBE0-D3(BJ)": 1.64, "r²SCAN-D4": 1.63, "B2GP-PLYP-D3(BJ)": 1.85, "CCSD(T)": 1.83}, {"member": "e⁻ + Ge(OMe)3 → Ge(OMe)2⁻ + OCH3 (X = OMe, methoxo)", "ωB97M-V": 1.19, "PBE0-D3(BJ)": 1.13, "r²SCAN-D4": 1.16, "B2GP-PLYP-D3(BJ)": 1.35, "CCSD(T)": 1.34}], "agreement": {"margin": 0.05, "all methods": {"on_each_member's_sign": {"agree": 3, "disagree": 0}, "on_each_pair's_order": {"agree": 3, "disagree": 0}}, "PBE0-D3(BJ) against ωB97M-V": {"on_each_member's_sign": {"agree": 3, "disagree": 0}, "on_each_pair's_order": {"agree": 3, "disagree": 0}, "mean_difference": -0.07, "mean_absolute_difference_as_percent_of_the_mean_size": 4.8, "mean_absolute_difference_in_changes_between_members_as_percent_of_their_mean_size": 3.8}, "r²SCAN-D4 against ωB97M-V": {"on_each_member's_sign": {"agree": 3, "disagree": 0}, "on_each_pair's_order": {"agree": 3, "disagree": 0}, "mean_difference": -0.0633, "mean_absolute_difference_as_percent_of_the_mean_size": 4.4, "mean_absolute_difference_in_changes_between_members_as_percent_of_their_mean_size": 9.6}, "B2GP-PLYP-D3(BJ) against ωB97M-V": {"on_each_member's_sign": {"agree": 3, "disagree": 0}, "on_each_pair's_order": {"agree": 3, "disagree": 0}, "mean_difference": 0.157, "mean_absolute_difference_as_percent_of_the_mean_size": 10.8, "mean_absolute_difference_in_changes_between_members_as_percent_of_their_mean_size": 5.8}, "CCSD(T) against ωB97M-V": {"on_each_member's_sign": {"agree": 3, "disagree": 0}, "on_each_pair's_order": {"agree": 3, "disagree": 0}, "mean_difference": 0.13, "mean_absolute_difference_as_percent_of_the_mean_size": 8.9, "mean_absolute_difference_in_changes_between_members_as_percent_of_their_mean_size": 5.8}}}]}